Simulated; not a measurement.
{"formula": "Ba3SrSi2", "space_group": "Pmc2_1", "property": "electric field gradients and quadrupole couplings", "method": {"name": "r²SCAN", "program": "dft", "known_error": "In our tests on 74 crystals, 83 quadrupole couplings of various elements lay typically 10% from the measured ones, and within 25% four times in five, though small ones can be far off."}, "notes": ["The gradients are for atoms at rest. Vzz is the tensor's principal value of largest size. A coupling is the size of eQVzz/h, for the isotope's tabulated quadrupole moment Q (Stone, IAEA, INDC(NDS)-0833, 2021). A site's number counts its element's sites in the structure's order."], "caution": "The crystal's structure or ground state is in some doubt; see the notes after the results.", "structure": {"cell": {"a": 5.372, "b": 10.114, "c": 8.278}, "sites": [["Ba", "2a", 0, 0.0798, 0], ["Ba", "2a", 0, 0.3345, 0.3673], ["Ba", "2b", 0.5, 0.1685, 0.6642], ["Sr", "2b", 0.5, 0.4166, 0.0308], ["Si", "2a", 0, 0.3514, 0.7741], ["Si", "2b", 0.5, 0.1528, 0.2586]], "relaxed_in": "r²SCAN", "starting_structure": "a calculated one from the Alexandria database"}, "values": {"sites": {"Ba1": {"Vzz_1e21_V_per_m2": 5.66, "asymmetry": 0.14, "Vzz_axis": "at 16° to its shortest bond (to Si)", "isotope": "137Ba", "quadrupole_coupling_size_MHz": 32.3, "highest_NQR_line_MHz": 16.2}, "Ba2": {"Vzz_1e21_V_per_m2": 5.64, "asymmetry": 0.79, "Vzz_axis": "towards a neighbouring Si", "isotope": "137Ba", "quadrupole_coupling_size_MHz": 32.2, "highest_NQR_line_MHz": 17.7}, "Ba3": {"Vzz_1e21_V_per_m2": -5.34, "asymmetry": 0.77, "Vzz_axis": "at 21° to its shortest bond (to Si)", "isotope": "137Ba", "quadrupole_coupling_size_MHz": 30.5, "highest_NQR_line_MHz": 16.7}, "Sr": {"Vzz_1e21_V_per_m2": 2.81, "asymmetry": 0.25, "isotope": "87Sr", "quadrupole_coupling_size_MHz": 20.7, "highest_NQR_line_MHz": 3.43}, "Si1": {"Vzz_1e21_V_per_m2": -0.58, "asymmetry": 0.6}, "Si2": {"Vzz_1e21_V_per_m2": 0.92, "asymmetry": 0.38}}}, "ground_state": {"method": "r²SCAN", "program": "dft", "energy_above_hull_meV_per_atom": 34, "magnetic_order": "none"}, "notes_on_the_results": {"notes": ["The remaining notes are on the crystal's structure and ground state.", "In r²SCAN, a gap as narrow as this crystal's is often half the real one, or less."]}, "run_times": {"this_property": ["r²SCAN single point with electric field gradients (12 atoms, 90 k-points): 24 s on 4 vCPUs (AMD EPYC)."]}}